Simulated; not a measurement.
{"property": "core-level binding energies and their shifts (XPS)", "surface": "hydroxylated α-Al₂O₃(0001), with 15.3 bridging OH per nm²", "species": "TaF5 (tantalum pentafluoride), adsorbed whole. Its Ta is bonded to 1 O of the surface. It accepts 6 hydrogen bonds. Within the slab 1 Al–O bond opened.", "structure_from": "r²SCAN+rVV10 in our DFT code relaxed it, after a search with a learned potential. It's the lowest structure found in which the adsorbate stays whole, and its reactions, which may lead lower, weren't searched for. In that functional it lies at -2.01 eV from the clean slab and the free adsorbate.", "series": ["Core levels after adsorption of compounds of Ta on hydroxylated α-Al₂O₃(0001), with 15.3 bridging OH per nm², changing the ligands", "Core levels after adsorption of the compounds MF5 on hydroxylated α-Al₂O₃(0001), with 15.3 bridging OH per nm², changing the central atom M", "Core levels after adsorption of TaF5 on hydroxylated crystalline oxides, changing the oxide", "Core levels after adsorption of TaF5 on the metals, nitrides and oxides that meet in selective deposition, changing the surface", "Core levels after adsorption of TaF5 on α-Al₂O₃(0001), changing how the surface is ended"], "slab": "The slab was cut from the bulk crystal, with 4 Al–O₃–Al layers, of which the lowest is held. Each outer Al was replaced by three H. Its back is bare and relaxed. Here its cell has 49 Al, 84 O, 21 H, Ta and 5 F in all, on 1.37 nm², which makes 0.73 of the added species per nm².", "definition": "A binding energy is the energy that takes one electron out of that atom's core shell, with the other electrons relaxed and the nuclei held, as in the main line of an X-ray photoelectron spectrum (XPS). It counts from the clean face's vacuum level, with the substrate's own lines held where they are on the clean face, as spectra are aligned in practice. A measured spectrum counts from the sample's Fermi level, and so lies several eV lower, so it's the distances between the lines here, the substrate's included, that compare with one. A shift is this line less the other, so that a positive one is a higher binding energy. Its initial-state part is the change in the depth of the shell's Kohn–Sham level without a hole, and its final-state part is the rest, which is negative where the hole is better screened. Satellites, multiplets and vibrations are left out.", "method": "Plane-wave PAW DFT in VASP 6.6.1, in r²SCAN, HSE06 and PBEsol, all on that one structure, with a cutoff of 450 eV, real-space projectors, Gaussian smearing of 0.05 eV, the Γ point, and the Coulomb kernel cut off across the vacuum. The PAW files are Al_GW, O, H, Ta_pv and F. Each energy is the difference of two self-consistent total energies, with and without the hole (ΔSCF). The hole is spherical and has no spin, and the rest of the core is frozen. The runs have no spin. The electron leaves the slab. Our own classical correction turns the thin slab, with a hole in every cell, into a thick solid with one hole. It treats the hole as a charge in a layered dielectric (after Komsa and Pasquarello, Phys. Rev. Lett. 110, 095505, 2013), whose permittivity is the slab's own answer to a field in r²SCAN. With a hole the bands' fillings are held, with few or no empty bands, so VASP's warnings of too few bands and of their order are expected. The energy is minimised until a step gains under 3 meV, or for at most 16 steps (twice, if those still gain over 30), in PBEsol from the ground state's orbitals, and then in each other functional from the last one's. That aims at the state which grows out of the ground state, though where the hole pulls an empty level down, electrons can drift into it. Charges are Bader's, from critic2, and count the hole's own. They're only a rough guide to a shift, since a hole makes its atom's basin swell, and the border between two atoms of one element moves easily. So a species' gain of Bader electrons overstates what the hole draws from the slab, most of all where its atom is bonded to the surface. A bond here is a distance within about 0.4 Å of the sum of two covalent radii.", "scale": "The calculation gives only differences, so each functional is made to match one measured line of each element, which no shift depends on: Ta 4f7/2 at 21.6 eV from the Fermi level in tantalum (as given by the X-Ray Data Booklet), with HSE06 made to match r²SCAN on TaCl5 gas instead; F 1s at 694.31 eV in HF gas (as given by Beach, 1985); O 1s at 539.9 eV in H2O gas (as given by Ozaki et al., 2016); Al 2p3/2 at 72.7 eV from the Fermi level in aluminium (as given by Preobrajenski et al., 2021), with HSE06 made to match r²SCAN on AlCl3 gas instead. ", "known_errors": "Our lab check was on OH, water and small molecules on oxides, half of them on TiO₂. r²SCAN missed 14 measured shifts between two lines of one element in one sample by 0.30 eV on average, or 11% of their mean size (HSE06 by 0.31 eV and PBEsol by 0.29 eV), and by 1.1 at most, and had the right sign in 14 of the 14 of 0.2 eV or more. It missed 4 distances between lines of unlike elements by 0.34 eV on average, or 0.16% (HSE06 by 0.26 eV and PBEsol by 0.53 eV), and by 0.5 at most. That met our own marks. It had no case like this one, with such a species on this sort of substrate, so these values' errors may be larger. A transition metal's own line in a compound is less sure: r²SCAN missed 6 measured shifts of Ti, Cr, Fe and Co between gases by 0.45 eV on average, or 18% (HSE06 by 0.30 eV). The scale of Ta and Al is set in a metallic crystal, and carries over to other materials less well. On such scales r²SCAN's binding energies of gases were off from measurements by -0.1 to +0.1 eV for Sn, -1.2 to -0.3 eV for Ti, -1.1 to -0.3 eV for Cr, +0.3 to +0.4 eV for Fe and +0.2 to +0.9 eV for Co (at most 0.3%), and no other element was tested. A distance between such a line and another element's has that error too, and shifts between like compounds should be surer. On the molecules by which we chose the PAW files, r²SCAN's shifts differed on average from those of all-electron PySCF, whose whole core relaxes, by 0.19 eV for Ta (6%; 3 molecules; 0.07 eV in the final-state part alone), 0.03 eV for F (3%; 8 molecules; 0.01 eV in the final-state part alone), 0.03 eV for O (2%; 8 molecules; 0.05 eV in the final-state part alone) and 0.15 eV for Al (6%; 6 molecules; 0.09 eV in the final-state part alone). In tests on a few insulators and semiconductors, a line moved by 0.03 eV on average and 0.16 at most with the holes twice as far apart, at the same coverage (21 holes, in PBEsol); by 0.03 eV on average and 0.10 at most with a thicker slab (9 holes, in PBEsol); by 0.01 eV on average and 0.08 at most with a finer k-mesh (15 holes, in PBEsol); by 0.03 eV on average and 0.13 at most with a cutoff of 600 eV and exact projectors (9 holes, in r²SCAN). Between our thin slabs of one compound, the distance of the substrate's own lines from each other varies by up to about 0.4 eV (0.7 in SrTiO₃). No shift of a surface species from a free molecule was checked against measurements, and such a one also has the error of the face's vacuum level. The lines are for this coverage, and include the field of the species in the other cells. In three PBEsol tests outside metals, a quarter of the coverage moved a line by 0.14 to 0.37 eV, or 14 to 27% of the species' change to the vacuum level. A line also depends on its structure: bonds 0.02 Å shorter moved one molecule's Hf 4f by 0.22 eV.", "substrate": {"about": "Its own lines are of a hole on one atom near the clean slab's middle, which is only 4 Å under its outermost atoms, moved by their initial-state shifts to the mean of that element's atoms there.", "binding_energy_eV": {"Al 2p3/2": {"r²SCAN": 77.52, "HSE06": 77.42, "PBEsol": 77.28}, "O 1s": {"r²SCAN": 534.24, "HSE06": 534.16, "PBEsol": 534.34}}, "standard_deviation_of_those_atoms'_levels_in_r²SCAN_eV": {"Al": 0.13, "O": 0.04}, "electronic_permittivity_in_the_slab's_middle_in_r²SCAN": 3.1, "change_of_the_vacuum_level_from_the_clean_face's_in_r²SCAN_eV": 1.15}, "lines": [{"line": "Ta 4f7/2", "atom": "Ta1", "which_is": "Ta in TaF5, bonded to 5 F, and to O of the surface", "atoms_like_it_with_itself": 1, "bond_lengths_ang": {"F": [1.86, 1.89, 1.9, 1.9, 1.92], "surface O": [2.1]}, "height_over_the_clean_face's_outermost_heavy_atom_ang": 2.5, "rerun": "So r²SCAN and HSE06 were run again from r²SCAN's own ground state, which stops sooner, with less of that transfer, and those are the values here. Where a transfer is real, the first value may be the better one. PBEsol's correction for the images takes the new dipole too. At first r²SCAN gave 32.47 eV.", "doubt": "Its energy was slow to settle, probably as electrons drifted into a level that the hole pulls down. So every functional's value may include some or all of that transfer, and a measured line may be split, or lie higher. ", "binding_energy_eV": {"r²SCAN": 32.75, "HSE06": 32.97, "PBEsol": 32.0}, "shifts": [{"from": "free TaF5's Ta bonded to 5 F", "eV": {"r²SCAN": -3.23, "HSE06": -3.16, "PBEsol": -3.34}, "initial-state_part_in_r²SCAN_eV": -1.57, "final-state_part_in_r²SCAN_eV": -1.66}], "in_r²SCAN": {"bader_charge_without_and_with_the_hole_e": [3.15, 3.04], "species'_gain_of_bader_electrons_with_the_hole": 0.46, "correction_for_the_hole's_images_already_included_eV": 2.42}}, {"line": "F 1s", "atom": "F2", "which_is": "F in TaF5, bonded to Ta", "atoms_like_it_with_itself": 5, "bond_lengths_ang": {"Ta": [1.89]}, "hydrogen_bonds": ["accepted from O, 1.88 Å from the H"], "height_over_the_clean_face's_outermost_heavy_atom_ang": 2.5, "binding_energy_eV": {"r²SCAN": 690.22, "HSE06": 690.19, "PBEsol": 690.17}, "shifts": [{"from": "free TaF5's F bonded to Ta (the mean of 5 such atoms, at 693.10 eV in r²SCAN, which lie from 692.56 to 693.46)", "eV": {"r²SCAN": -2.88, "HSE06": -2.93, "PBEsol": -2.91}, "initial-state_part_in_r²SCAN_eV": -1.81, "final-state_part_in_r²SCAN_eV": -1.07}], "in_r²SCAN": {"bader_charge_without_and_with_the_hole_e": [-0.67, 0.04], "species'_gain_of_bader_electrons_with_the_hole": 0.13, "range_of_the_like_atoms'_initial-state_shifts_from_this_one_eV": [-0.06, 0.07], "correction_for_the_hole's_images_already_included_eV": 2.52}}, {"line": "O 1s", "atom": "O3", "which_is": "surface O bonded to H and Al, and to Ta of the species", "atoms_like_it_with_itself": 1, "bond_lengths_ang": {"H": [1.0], "Al": [1.96], "species Ta": [2.1]}, "hydrogen_bonds": ["donated to O, 1.87 Å from the H", "donated to O, 2.16 Å from the H"], "height_over_the_clean_face's_outermost_heavy_atom_ang": 0.4, "binding_energy_eV": {"r²SCAN": 536.49, "HSE06": 536.47, "PBEsol": 536.43}, "shifts": [{"from": "the substrate's own line", "eV": {"r²SCAN": 2.24, "HSE06": 2.32, "PBEsol": 2.08}, "initial-state_part_in_r²SCAN_eV": 2.0, "final-state_part_in_r²SCAN_eV": 0.24}], "in_r²SCAN": {"bader_charge_without_and_with_the_hole_e": [-1.42, -0.89], "correction_for_the_hole's_images_already_included_eV": 2.31}}], "agreement_of_the_functionals": {"shifts_whose_sign_they_agree_on": 3, "shifts_whose_sign_they_disagree_on": 0, "their_mean_span": "0.15 eV, or 5% of the shifts' mean size"}, "clean_face's_top_atoms'_binding_energies_in_r²SCAN_eV": ["O bonded to H and 2 Al, 0.0 Å deep: 535.89", "O bonded to 4 Al, 2.2 Å deep: 534.48"], "structure": {"about": "In Å, with z along the outward normal. The atoms with lines are numbered, and the rest of the species and the slab's nearest atoms follow.", "cell_ang": [[12.576, 0.0, 0.0], [-6.288, 10.891, 0.0], [0.0, 0.0, 21.0]], "atoms": ["Ta1 0.00 0.00 0.00", "F2 -0.65 -1.78 -0.02", "O3 0.02 0.01 -2.10", "F 0.65 1.78 -0.07", "F 1.79 -0.66 -0.05", "F -0.03 0.05 1.86", "F -1.80 0.66 -0.12", "H 0.78 0.61 -2.35", "H -0.75 -2.75 -1.62", "H -2.66 -0.01 -1.65", "H 1.01 2.82 -1.64", "H -1.76 1.90 -1.61", "Al 0.22 -1.47 -3.37", "H 1.98 -1.80 -1.65", "H 2.95 0.27 -1.63", "Al -1.68 0.66 -3.80", "O -0.95 -2.56 -2.54", "O 1.77 -1.96 -2.57", "O 0.86 2.75 -2.58", "O 2.64 0.54 -2.50", "O -1.79 2.06 -2.56", "O -2.74 -0.32 -2.56", "O 1.30 -0.47 -4.59", "O -1.17 -0.94 -4.58", "O -0.42 1.75 -4.63", "Al 2.92 -0.95 -3.71", "H -3.05 -2.41 -2.46", "Al -0.69 3.23 -3.38", "O 4.28 -1.47 -2.48", "H -1.68 -4.81 -1.62"]}, "run_times": ["the ground state of a slab in VASP, in PBEsol and then r²SCAN and then HSE06, with its answer to a field (160 atoms): 2,136 s on 16 vCPUs (AMD EPYC).", "a core hole of a slab in VASP, in PBEsol and then r²SCAN and then HSE06, 3 runs (160 atoms): 1,041 to 1,699 s each on 16 vCPUs (AMD EPYC).", "a core hole of a slab in VASP, in r²SCAN and then HSE06 (160 atoms): 2,394 s on 16 vCPUs (AMD EPYC)."]}